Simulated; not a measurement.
{"formula": "AgPSe3F6", "space_group": "C2/m", "property": "Seebeck coefficient against doping and temperature", "of": {"carriers": "electrons"}, "method": {"name": "Boltzmann equation at a constant relaxation time, on HSE06's bands with spin–orbit coupling, as our own script fitted them to its levels and r²SCAN's", "program": "The DFT code and BoltzTraP2 26.3.1", "known_error": "In our only tests with gaps over 1 eV in r²SCAN, on three oxides and TiCoSb, whose gaps reach 2.2 eV, it fell short of all 14 measured coefficients, typically by a third."}, "notes": ["BoltzTraP2 interpolated the bands from 121 k-points that symmetry leaves distinct, and misses further points near the edges by about 1 meV.", "Each mass is that of one parabolic band with as many electrons and the same conductivity or Seebeck coefficient.", "The values without an axis are for grains of all orientations side by side. In so low a symmetry the axes are the conductivity's principal ones, which are found anew at each doping and temperature.", "While one sign of carrier conducts, the coefficient depends on how the relaxation time changes with energy, and not on its length. The second set of values has scattering in proportion to the density of states, which in doped crystals missed measurements by more, nearly always falling short, and sometimes had the wrong sign.", "The highest power factor is sought among the dopings of 10¹⁷ to 10²¹ per cm³ that give the coefficient the carriers' own sign, and leave the Fermi level within 0.5 eV of the gap.", "Doping only moves the Fermi level in the static crystal's bands, which is crude at 10²¹ per cm³. Phonon drag and polarons are left out, and whether the crystal can be so doped or so heated isn't calculated.", "The remaining notes are on the crystal's structure and ground state.", "r²SCAN+rVV10 puts Cu's and Ag's filled d levels too high, so such a compound's gap is typically 1 to 2 eV too narrow, and can close."], "structure": {"cell": {"a": 9.12, "b": 14.972, "c": 5.209, "beta": 92.09}, "sites": [["Ag", "2a", 0, 0, 0], ["Ag", "2d", 0, 0.5, 0.5], ["P", "4g", 0, 0.3265, 0], ["Se", "4i", 0.2245, 0, 0.6209], ["Se", "8j", 0.1118, 0.1215, 0.3958], ["F", "8j", 0.0899, 0.3288, 0.2727], ["F", "8j", 0.1073, 0.2513, 0.8945], ["F", "8j", 0.1088, 0.4046, 0.8962]], "relaxed_in": "r²SCAN+rVV10", "starting_structure": "a guess, made by putting other elements into another crystal's structure, and relaxing or resizing it with learned potentials"}, "values": {"net_doping_per_cm3": [1e+18, 1e+19, 1e+20, 1e+21], "seebeck_coefficient_microvolt_per_K": {"300 K": [-601, -404, -211, -55], "600 K": [-684, -486, -290, -106], "900 K": [-737, -538, -341, -154]}, "seebeck_coefficient_with_scattering_by_density_of_states_microvolt_per_K": {"300 K": [-546, -349, -160, 6], "600 K": [-632, -434, -237, -55], "900 K": [-689, -490, -293, -109]}, "seebeck_coefficient_by_axis_microvolt_per_K": {"best conducting": {"300 K": [-605, -407, -214, -56], "600 K": [-681, -483, -286, -95], "900 K": [-719, -521, -322, -163]}, "second": {"300 K": [-603, -405, -212, -53], "600 K": [-686, -488, -291, -110], "900 K": [-743, -544, -347, -125]}, "third": {"300 K": [-588, -390, -201, -56], "600 K": [-690, -492, -297, -130], "900 K": [-766, -568, -372, -196]}}, "conductivity_over_relaxation_time_1e18_per_ohm_m_s": {"300 K": [0.014, 0.14, 1.3, 7.8], "600 K": [0.0082, 0.081, 0.78, 5.4], "900 K": [0.0054, 0.054, 0.53, 4.2]}, "conductivity_over_relaxation_time_by_axis_1e18_per_ohm_m_s": {"best conducting": {"300 K": [0.018, 0.18, 1.7, 11], "600 K": [0.011, 0.11, 1.0, 7.2], "900 K": [0.0069, 0.069, 0.67, 5.1]}, "second": {"300 K": [0.016, 0.16, 1.5, 9.4], "600 K": [0.0098, 0.098, 0.94, 6.6], "900 K": [0.0066, 0.066, 0.65, 5.1]}, "third": {"300 K": [0.0066, 0.066, 0.6, 3.4], "600 K": [0.0038, 0.038, 0.36, 2.5], "900 K": [0.0027, 0.027, 0.27, 2.2]}}, "fermi_level_above_the_conduction_band_bottom_eV": {"300 K": [-0.12, -0.06, 0.0, 0.11], "600 K": [-0.31, -0.19, -0.07, 0.08], "900 K": [-0.52, -0.34, -0.16, 0.04]}, "conductivity_mass_in_electron_masses": {"300 K": [2.1, 2.1, 2.2, 3.6], "600 K": [3.4, 3.5, 3.6, 5.2], "900 K": [5.2, 5.2, 5.3, 6.8]}, "seebeck_mass_in_electron_masses": {"300 K": [2.3, 2.3, 2.3, 1.8], "600 K": [2.2, 2.2, 2.2, 1.9], "900 K": [2.2, 2.2, 2.2, 2.1]}, "highest_power_factor_over_relaxation_time_1e10_W_per_m_K2_s": {"300 K": 6.0, "600 K": 8.5, "900 K": 10}, "doping_at_that_power_factor_per_cm3": {"300 K": 2e+20, "600 K": 3e+20, "900 K": 6e+20}, "seebeck_coefficient_at_that_power_factor_microvolt_per_K": {"300 K": -169, "600 K": -188, "900 K": -189}, "gap_of_these_bands_eV": 2.82}, "ground_state": {"method": "r²SCAN+rVV10", "program": "dft", "energy_above_hull_meV_per_atom": 0, "magnetic_order": "none"}, "notes_on_the_results": {"notes": ["The bands are r²SCAN's, corrected by a fit to HSE06's own levels at 36 k-points. Near the edges the fit misses a point that is left out of it by about 4 meV, on average.", "The bands have a gap of 2.82 eV, against a gap of 1.99 eV in r²SCAN with spin–orbit coupling.", "Within 0.3 eV of their bottom, the conduction bands have minima at a point near k = (0.17, 1, −0.11) (2 valleys), at the zone-boundary point k = (0, 1, 0) (one valley, 0.24 eV higher) and at a point near k = (0, 0.42, 0.5) (2 valleys, 0.27 eV higher). Here k is in the reciprocal axes of the conventional cell. Valleys with a barrier of under 15 meV between them count as one."]}, "run_times": {"this_property": ["r²SCAN single point (22 atoms, 36 k-points): 15 s on 4 vCPUs (AMD EPYC).", "r²SCAN single point (22 atoms, 120 k-points): 11 s on 16 vCPUs (AMD EPYC).", "r²SCAN single point with band energies (22 atoms, 36 k-points, bands at 64 k-points): 14 s on 16 vCPUs (AMD EPYC).", "r²SCAN single point with band energies, 2 runs (22 atoms, 36 k-points): 16 s (bands at 6 k-points) and 23 s (bands at 10 k-points) on 4 vCPUs (AMD EPYC).", "r²SCAN+SOC single point with band energies, 4 runs (22 atoms, 36 k-points): from 29 s (bands at 6 k-points) to 72 s (bands at 61 k-points) on 16 vCPUs (Intel Xeon), summing to 3.6 min.", "Gaussian-process model of a hybrid's correction to the bands, 3 runs: 1 s each on 4 vCPUs (Intel Xeon), summing to 3 s.", "HSE06+SOC single point with band energies, 5 runs (22 atoms, 12 k-points, bands at 6 k-points, light settings): 73 s to 3.4 min each on 32 vCPUs, summing to 12 min.", "BoltzTraP2, band interpolation and Boltzmann transport (22 atoms, 11 bands, 121 irreducible k-points): 7 s on 4 vCPUs (Intel Xeon).", "BoltzTraP2, band interpolation and search for valleys (22 atoms, 11 bands, 121 irreducible k-points): 2 s on 4 vCPUs (Intel Xeon).", "Together these used 7.7 vCPU-hours."]}}